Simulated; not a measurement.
{"series": "the passivants of one O vacancy (at O210, a vacancy of O) in a stack of amorphous HfO₂ on amorphous In₃GaZn₂O₈, by the passivant", "what_changes": "the passivant", "about": "These values are gathered from the members' own records, and the series may have further members that aren't given here. A pair of members is compared in the methods that have both. The methods disagree on it if two put it in opposite orders, each by more than any stated margin, and it's otherwise too close to tell if one is within that margin. Signs are counted likewise. A percentage is null where the mean size is within the margin. Agreement between methods doesn't show that they're right.", "quantities": [{"quantity": "the binding energy against the free atoms or radicals, in eV, with the Fermi level at mid-gap in amorphous In₃GaZn₂O₈", "methods_and_checks": ["Plane-wave PAW DFT, with waves that fade out about a cutoff of 510 eV and end at 561, the one k-point (¼, ¼, ¼) and 0.01 eV of Gaussian smearing. The meta-GGA r²SCAN and the screened hybrid HSE06 each relaxed all the atoms, at a fixed lattice. The learned potential PET-MAD proposed the forms. Each defect is in its lowest held charge, and a group such as OH is whole unless a note says otherwise. A layer's band edges are calculated apart, in the same functional on a k-mesh, and lined up by the potential at its inner atoms. They are the bulk material's, and lack a thin layer's confinement, though a monolayer's are those of the lone sheet. A crystal's have r²SCAN's shift from spin–orbit coupling, which nothing else has, and a glass's lie in the tails of its bands. Against 10 measured activation energies of H₂'s reaction with dangling bonds and of the H's loss, with zero-point terms, HSE06 was 0.35 eV off on average (16% of their size). That missed our marks, but beat predicting no change between like cases. The others' mean misses were: HISS 0.36 eV (17%), r²SCAN 0.39 eV (18%). At the Si and Ge of a channel, its barriers counted from H₂ in the gas were on average 0.33 eV too low (21%), and its energies to free an H atom 0.48 eV too high (18%). Some of the measured barriers count from H₂ dissolved in the oxide, which could move that first error by 0.1 eV (6%) either way. Those are all in Si, SiGe, SiC or SiO₂, and no other material's, passivant's or step's energy was checked. r²SCAN's anharmonic X–H stretches were on average 2.6% from 12 measured ones, some of them on free surfaces. That failed our check, as it did no better between like cases than predicting no change. Against 10 measured levels of dangling bonds at Si and SiC under SiO₂, HSE06 was 0.58 eV off on average (28% of the gap). That failed our check, as it did no better between like cases than predicting no change. On Si its +1/0 levels were on average 0.31 eV too low (28%), and its 0/−1 levels 0.13 eV too high (12%). On SiC those of a C adatom over a second-layer C, which may not be the measured centre, were 2.01 eV too high (62%). Against 46 measured levels of main-group defects in bulk crystals, placed in the middle of such stacks' channels, HSE06 gave a value for 43, and was 0.13 eV off on average (7% of the gap). That missed our marks, but beat predicting no change between like cases. Against 24 measured levels of transition metals placed likewise, HSE06 was 0.18 eV off on average (13% of the gap). That passed our check. Against 9 measured levels in insulators, which are less surely assigned, HSE06 gave a value for 7, and was 0.54 eV off on average (8% of the insulator's calculated gap), mostly too low. That missed our marks, but beat predicting no change between like cases. Against 36 measured valence offsets at insulators, HSE06 was 0.73 eV off on average (36% of their size), mostly too low. That missed our marks, but beat predicting no change between like cases. HSE06's isotropic hyperfine couplings were a median of 22% from 9 measured ones. That missed our marks, but beat predicting no change between like cases."], "members": [{"member": "F", "note": "At mid-gap HSE06 has the charge +2 when bare, and +1 with the passivant. Bare: In HSE06's charge +2 every held start rebonded, so that the defect left the site at which it was made, or spread into the glass. A level to a charge that stayed includes that rearrangement, which needn't be undone when the carrier returns.", "HSE06": 3.37, "HISS": 3.53, "r²SCAN": 3.98}, {"member": "H", "note": "At mid-gap HSE06 has the charge +2 when bare, and +3 with the passivant. In HSE06's charge +3 the passivant has left the vacancy's neighbours, and bonds only to O89. The vacancy has itself moved or spread, so that charge's energies and levels include a rearrangement, which the bare defect's may lack. Bare: In HSE06's charge +2 every held start rebonded, so that the defect left the site at which it was made, or spread into the glass. A level to a charge that stayed includes that rearrangement, which needn't be undone when the carrier returns. With the passivant: In HSE06's charge +3 every held start rebonded, so that the defect left the site at which it was made, or spread into the glass. A level to a charge that stayed includes that rearrangement, which needn't be undone when the carrier returns.", "HSE06": 3.35, "HISS": 3.41, "r²SCAN": 3.03}], "agreement": {"margin": 0.05, "all methods": {"on_each_member's_sign": {"agree": 2, "disagree": 0}, "on_each_pair's_order": {"agree": 0, "disagree": 0, "too_close_to_tell": 1}}, "HISS against HSE06": {"on_each_member's_sign": {"agree": 2, "disagree": 0}, "on_each_pair's_order": {"agree": 0, "disagree": 0, "too_close_to_tell": 1}, "mean_difference": 0.11, "mean_absolute_difference_as_percent_of_the_mean_size": 3.3, "mean_absolute_difference_in_changes_between_members_as_percent_of_their_mean_size": null}, "r²SCAN against HSE06": {"on_each_member's_sign": {"agree": 2, "disagree": 0}, "on_each_pair's_order": {"agree": 0, "disagree": 0, "too_close_to_tell": 1}, "mean_difference": 0.145, "mean_absolute_difference_as_percent_of_the_mean_size": 13.8, "mean_absolute_difference_in_changes_between_members_as_percent_of_their_mean_size": null}}}, {"quantity": "the energy that passivation takes up, in eV, with atoms exchanged with their elements and the Fermi level at mid-gap in amorphous In₃GaZn₂O₈", "methods_and_checks": ["Plane-wave PAW DFT, with waves that fade out about a cutoff of 510 eV and end at 561, the one k-point (¼, ¼, ¼) and 0.01 eV of Gaussian smearing. The meta-GGA r²SCAN and the screened hybrid HSE06 each relaxed all the atoms, at a fixed lattice. The learned potential PET-MAD proposed the forms. Each defect is in its lowest held charge, and a group such as OH is whole unless a note says otherwise. A layer's band edges are calculated apart, in the same functional on a k-mesh, and lined up by the potential at its inner atoms. They are the bulk material's, and lack a thin layer's confinement, though a monolayer's are those of the lone sheet. A crystal's have r²SCAN's shift from spin–orbit coupling, which nothing else has, and a glass's lie in the tails of its bands. Against 10 measured activation energies of H₂'s reaction with dangling bonds and of the H's loss, with zero-point terms, HSE06 was 0.35 eV off on average (16% of their size). That missed our marks, but beat predicting no change between like cases. The others' mean misses were: HISS 0.36 eV (17%), r²SCAN 0.39 eV (18%). At the Si and Ge of a channel, its barriers counted from H₂ in the gas were on average 0.33 eV too low (21%), and its energies to free an H atom 0.48 eV too high (18%). Some of the measured barriers count from H₂ dissolved in the oxide, which could move that first error by 0.1 eV (6%) either way. Those are all in Si, SiGe, SiC or SiO₂, and no other material's, passivant's or step's energy was checked. r²SCAN's anharmonic X–H stretches were on average 2.6% from 12 measured ones, some of them on free surfaces. That failed our check, as it did no better between like cases than predicting no change. Against 10 measured levels of dangling bonds at Si and SiC under SiO₂, HSE06 was 0.58 eV off on average (28% of the gap). That failed our check, as it did no better between like cases than predicting no change. On Si its +1/0 levels were on average 0.31 eV too low (28%), and its 0/−1 levels 0.13 eV too high (12%). On SiC those of a C adatom over a second-layer C, which may not be the measured centre, were 2.01 eV too high (62%). Against 46 measured levels of main-group defects in bulk crystals, placed in the middle of such stacks' channels, HSE06 gave a value for 43, and was 0.13 eV off on average (7% of the gap). That missed our marks, but beat predicting no change between like cases. Against 24 measured levels of transition metals placed likewise, HSE06 was 0.18 eV off on average (13% of the gap). That passed our check. Against 9 measured levels in insulators, which are less surely assigned, HSE06 gave a value for 7, and was 0.54 eV off on average (8% of the insulator's calculated gap), mostly too low. That missed our marks, but beat predicting no change between like cases. Against 36 measured valence offsets at insulators, HSE06 was 0.73 eV off on average (36% of their size), mostly too low. That missed our marks, but beat predicting no change between like cases. HSE06's isotropic hyperfine couplings were a median of 22% from 9 measured ones. That missed our marks, but beat predicting no change between like cases."], "members": [{"member": "F", "note": "At mid-gap HSE06 has the charge +2 when bare, and +1 with the passivant. Bare: In HSE06's charge +2 every held start rebonded, so that the defect left the site at which it was made, or spread into the glass. A level to a charge that stayed includes that rearrangement, which needn't be undone when the carrier returns.", "HSE06": -2.6, "HISS": -2.88, "r²SCAN": -3.13}, {"member": "H", "note": "At mid-gap HSE06 has the charge +2 when bare, and +3 with the passivant. In HSE06's charge +3 the passivant has left the vacancy's neighbours, and bonds only to O89. The vacancy has itself moved or spread, so that charge's energies and levels include a rearrangement, which the bare defect's may lack. Bare: In HSE06's charge +2 every held start rebonded, so that the defect left the site at which it was made, or spread into the glass. A level to a charge that stayed includes that rearrangement, which needn't be undone when the carrier returns. With the passivant: In HSE06's charge +3 every held start rebonded, so that the defect left the site at which it was made, or spread into the glass. A level to a charge that stayed includes that rearrangement, which needn't be undone when the carrier returns.", "HSE06": -1.08, "HISS": -1.15}]}]}